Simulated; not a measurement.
{"formula": "Y2ScPdGa3Ge2", "space_group": "Amm2", "property": "relaxed structure and formation energy", "method": {"name": "r²SCAN", "program": "dft", "known_error": "On alloys and other crystals with few anions or none in our tests, it missed measured formation enthalpies by 0.05 eV per atom and volumes by 1.5% on average. Its competing phases and elements may have used any of our builds. Put on one zero, their energies agreed within 0.13 meV per atom in nine of ten, but about one magnetic run in fifty ended in another state."}, "notes": ["A learned potential took the relaxation's first steps, and DFT finished it. No distortion of lower symmetry was looked for, except any that an order of spins or orbitals brings, so the crystal may be unstable against one.", "The hull is built from a list of measured and predicted phases of these elements, in the same method. Most of those were relaxed by a learned potential and then loosely by DFT, which in a few left the potential's cell as it was.", "In our tests the cohesive energies of 22 transition metals missed by 0.4 eV per atom on average, and a compound carries its elements' errors in proportion.", "The states at the Fermi level are averaged over about 0.1 eV.", "A label such as Ga1 counts that element's sites, in the structure's order.", "Our list of phases has no other structure of this formula, so none was compared."], "structure": {"cell": {"a": 4.182, "b": 11.67, "c": 7.039}, "sites": [["Y", "4d", 0, 0.206, 0], ["Sc", "2a", 0, 0, 0.3779], ["Pd", "2a", 0, 0, 0.7649], ["Ga", "2b", 0.5, 0, 0.0185], ["Ga", "4e", 0.5, 0.1201, 0.6681], ["Ge", "4e", 0.5, 0.1591, 0.2913]], "relaxed_in": "r²SCAN", "before_relaxation": {"source": "a calculated one from the Open Quantum Materials Database", "space_group": "Amm2", "cell": {"a": 4.196, "b": 11.872, "c": 7.032}, "sites": [["Y", "4d", 0, 0.2069, 0], ["Sc", "2a", 0, 0, 0.38], ["Pd", "2a", 0, 0, 0.7767], ["Ga", "2b", 0.5, 0, 0.0275], ["Ga", "4e", 0.5, 0.1184, 0.6684], ["Ge", "4e", 0.5, 0.16, 0.2929]]}}, "values": {"formation_energy_eV_per_atom": -0.817, "energy_above_hull_meV_per_atom": 20, "cohesive_energy_eV_per_atom": 4.44, "band_gap_eV": 0.0, "states_at_fermi_level_per_eV_per_atom": 0.41, "unenhanced_sommerfeld_coefficient_mJ_per_K2_per_mol_of_atoms": 0.98, "density_g_per_cm3": 6.61, "volume_Å3_per_atom": 19.08, "magnetic_order": "none", "dimensions_of_bonding": 3, "is_polar": true, "nearest_neighbours_Å": {"Pd–Ga": 2.61, "Ga–Ge": 2.67, "Sc–Pd": 2.72, "Y–Pd": 2.92}, "neighbours": {"Y": "1 Pd at 2.92 Å, 4 Ge (2 at 2.98 and 2 at 3.00 Å), 6 Ga (2 at 3.15, 2 at 3.19 and 2 at 3.29 Å), 2 Sc at 3.54 and 3.59 Å and 2 Y at 3.67 Å", "Sc": "1 Pd at 2.72 Å, 4 Ge at 2.86 Å, 6 Ga (4 at 3.24 and 2 at 3.28 Å) and 4 Y (2 at 3.54 and 2 at 3.59 Å)", "Pd": "6 Ga (4 at 2.61 and 2 at 2.75 Å), 1 Sc at 2.72 Å and 2 Y at 2.92 Å", "Ga1": "2 Ge at 2.67 Å, 2 Pd at 2.75 Å, 2 Ga at 2.84 Å, 4 Y at 3.19 Å and 2 Sc at 3.28 Å", "Ga2": "2 Pd at 2.61 Å, 2 Ge at 2.69 and 2.72 Å, 2 Ga at 2.80 and 2.84 Å, 4 Y (2 at 3.15 and 2 at 3.29 Å) and 2 Sc at 3.24 Å", "Ge": "3 Ga (1 at 2.67, 1 at 2.69 and 1 at 2.72 Å), 2 Sc at 2.86 Å and 4 Y (2 at 2.98 and 2 at 3.00 Å)"}, "shortest_distances_of_other_pairs_Å": {"Ge–Ge": 3.71}, "lowest_mixture_of_other_formulas": [{"formula": "Y6Pd5Ga17", "space_group": "C2/m", "share_of_atoms": 0.311, "formation_energy_eV_per_atom": -0.747, "structure_is_from": "the Materials Project"}, {"formula": "ScGe", "space_group": "Cmcm", "share_of_atoms": 0.222, "formation_energy_eV_per_atom": -0.895, "structure_is_from": "the Materials Project"}, {"formula": "Y5Pd4Ge6", "space_group": "Immm", "share_of_atoms": 0.208, "formation_energy_eV_per_atom": -1.002, "structure_is_by_analogy": true}, {"formula": "Y2Ga3Ge", "space_group": "Pmm2", "share_of_atoms": 0.167, "formation_energy_eV_per_atom": -0.758, "structure_is_from": "Alexandria"}, {"formula": "YGa2", "space_group": "P6/mmm", "share_of_atoms": 0.092, "formation_energy_eV_per_atom": -0.773, "structure_is_from": "the Materials Project"}], "energy_above_that_mixture_meV_per_atom": 20}, "notes_on_the_results": {"notes": ["The formation energy is relative to hcp Y (ferromagnetic in r²SCAN, unlike the real metal; the moments lower that metal by about 40 meV per Y atom), hcp Sc (ferromagnetic in r²SCAN, unlike the real metal; the moments lower that metal by about 40 meV per Sc atom), fcc Pd (ferromagnetic in r²SCAN, unlike the real metal; the moments lower that metal by about 10 meV per Pd atom), α-Ga and diamond Ge.", "No lower state came from starting with parallel spins."]}, "run_times": {"relaxation_and_ground_state": ["The learned potential PET-MAD, first guess at the structure, which DFT may not use (9 atoms): 9 s on 4 vCPUs (Intel Xeon).", "r²SCAN single point, 5 runs (9 atoms): from 9 s (180 k-points, light settings) to 29 s (480 k-points) on 4 vCPUs (AMD EPYC), summing to 98 s.", "r²SCAN relaxation, 2 runs (9 atoms, 5 steps): 11 s (224 k-points) and 19 s (480 k-points) on 16 vCPUs (AMD EPYC).", "r²SCAN single point with band energies (9 atoms, 288 k-points, bands at 219 k-points): 15 s on 16 vCPUs (AMD EPYC).", "Together these used 19 vCPU-minutes."]}}